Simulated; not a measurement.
{"formula": "WNi3Rh", "space_group": "P2_1/m", "property": "optical response and colour of a metal", "method": {"name": "r²SCAN", "program": "dft", "known_error": "In our tests on 21 metals, its reflectance near 633 nm missed the measured one by 4 percentage points in the median, but by 19 to 28 in copper, TiN and AuAl₂, and in an earlier test by 38 in VN."}, "notes": ["The spectrum is that of independent particles, without local fields or spin–orbit coupling. The free electrons' damping isn't calculated, but taken as 0.1 eV. The transitions between bands are smeared by 0.1 eV, and their lifetimes, which would smooth peaks and dips, are left out.", "A reflectance is a flat surface's at normal incidence, and the colour is that of its mirror reflection in daylight. They and ε are means over polarisations. The film is free-standing and has that mean ε, and the sunlight is AM1.5G. The sphere is far smaller than the wavelength, and a value for a range is a mean over photon energy.", "The lowest plasmon is taken as the first energy at which ε₁ rises through zero with an ε₂ under 2, or under 5 if that zero is sharp."], "structure": {"cell": {"a": 4.516, "b": 4.17, "c": 6.77, "beta": 108.61}, "sites": [["W", "2e", 0.0601, 0.25, 0.3042], ["Ni", "2e", 0.2619, 0.25, 0.6915], ["Ni", "2e", 0.6673, 0.25, 0.5095], ["Ni", "2e", 0.8736, 0.25, 0.8975], ["Rh", "2e", 0.4634, 0.25, 0.1083]], "relaxed_in": "r²SCAN", "starting_structure": "a calculated one from the Alexandria database"}, "values": {"unscreened_plasma_energy_of_free_electrons_eV": 2.58, "least_unscreened_plasma_energy_over_polarisations_eV": 1.94, "polarisation_of_plasmon_and_onset": "in the direction in which the crystal conducts best", "lowest_plasmon_eV": null, "interband_onset_eV": null, "reflectance_percent": {"450 nm": 64, "550 nm": 62, "633 nm": 61, "650 nm": 61}, "permittivity_at_633_nm": {"ε1": 6.0, "ε2": 36}, "interband_ε2": {"0.5 eV": 107, "0.75 eV": 68, "1 eV": 48, "1.25 eV": 45, "1.5 eV": 41, "2 eV": 36, "3 eV": 28, "5 eV": 9.6}, "colour_CIELAB": {"L*": 83, "a*": 0, "b*": -1, "C*": 1}, "sunlight_absorbed_by_an_opaque_piece_percent": 36, "daylight_through_a_10_nm_film_percent": 11, "width_of_hyperbolic_range_eV": 0.0, "absorption_of_a_small_sphere_in_water_um2_per_um3": {"400 to 700 nm": 7.8, "700 to 1350 nm": 3.1}, "mean_interband_ε2_from_800_to_2500_nm": 58}, "ground_state": {"method": "r²SCAN", "program": "dft", "energy_above_hull_meV_per_atom": 50, "magnetic_order": "none"}, "notes_on_the_results": {"notes": ["The free electrons' plasma energy is 2.58 eV (3.2 along b, 2.4 at 12° from c and 1.9 at 31° from a). The plasmon is given for light polarised in the direction in which the crystal conducts best. That polarisation's ε₁ first rises through zero at 1.93 eV, but with an ε₂ of 30 that is too damped to count as a plasmon. That polarisation has no plasmon up to 24 eV.", "For light polarised in the direction in which the crystal conducts best, the ε₂ of the transitions between bands is already over 1 at 0.3 eV, the lowest energy that is looked at, so no onset is given.", "At 633 nm, depending on the polarisation, the reflectance runs from 59 to 64%, a contrast of 5 points.", "The absorption of a small sphere of it in water has no strong, clear peak between 0.5 and 5 eV, but rises to 52 μm² per μm³ by 5 eV. The sphere's plasmon needs ε₁ near −3.5 and a small ε₂.", "From 0.3 eV, the lowest energy that is looked at, to 1.93 eV, ε₁ is negative for one polarisation and positive for another, and that is the widest of several such stretches. But to count as hyperbolic it has to be larger in size than ε₂ in both, and no such range is 0.05 eV wide. Within that stretch it comes nearest at 0.30 eV, where ε is −44 + 203i along b and 32 + 155i at 39° from a."]}, "run_times": {"this_property": ["r²SCAN single point with independent-particle optics (10 atoms, 490 k-points, 176 bands, k·p interpolation between the k-points): 3.9 min on 4 vCPUs (Intel Xeon)."]}}